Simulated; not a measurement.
{"material": "amorphous ZrO₂", "defect": "interstitial Ag", "method": "These results are calculated by density functional theory, in the hybrid HSE06 unless a key names another functional. The film is modelled by 6 periodic cells, with no surface, which were chosen from 12 for a low energy and a wide gap. First the learned potential PET-MAD-S 1.6 quenched them from the melt at about 70 K/ps, with springs to keep hot anions from pairing. r²SCAN then aged each by keeping whichever of over 100 local disturbances lowered it, and r²SCAN+rVV10 relaxed it to zero stress. Plain r²SCAN then relaxed its atoms once more. Each site is a random hollow of a cell. The film only relaxes about the defect, and isn't melted or annealed with it, so an impurity that was there during growth may be bonded otherwise. The search can move the defect by a bond or more, and to another place at each charge. Our plane-wave PAW DFT code relaxed each charge at fixed volume and spin, first in r²SCAN (500 eV) from distorted starts and from the neighbouring charges' structures, and then in HSE06 (450 eV) from the best of those, and at some sites also from the bond that two holes make in the cell with nothing added, at Γ. Spin–orbit coupling and zero-point motion are left out. Charged cells have Kumagai and Oba's correction, and vertical levels that of Gake et al., both in our own code, with the film's dielectric constants from perturbation theory in r²SCAN, at Γ in one to three of its cells. A carrier that is trapped away from the defect gets a point charge of its own, even in a neutral cell. Where such a neutral has one pair and no spin, the defect's point charge is shifted by the dipole of the ions' moves. With a distant carrier the correction is rough, and can be off by more than the error stated below.", "known_error": "In our tests, mostly on vacancies, H and main-group guests in oxides and nitrides, a site's thermodynamic level in HSE06 moved by 0.05 eV in VASP at the same structures (root mean square), by 0.2 in a cell four times as large, and by 0.2 with 60% more starts, which moved a mean of six sites by 0.1. Most hardly moved, and a few by 1 eV or more. Those starts moved HSE06's vertical levels by 0.4 eV, and formation energies in both HSE06 and r²SCAN by 0.2, apart from two sites in Si₃N₄. Where we compared them, HSE06's gaps of such cells lay from about 1.5 eV under measured ones (SiO₂ and AlN) to about 1 over (Nb₂O₅), so whether a level near an edge is in a real film's gap isn't settled.", "check_against_measurements": "In HSE06, eleven vertical levels in amorphous oxides were 0.9 eV from measured absorption, photoemission and detrapping energies (root mean square), which misses our bar of 0.6, though an absorption also has the attraction that these leave out. The error in a change was 1.2 eV, against 2.1 for predicting none. HSE06's thermodynamic levels in two silicate glasses failed against redox potentials in melts: under 80% of pairs were in order, and changes were worse than predicting none. A melt compensates each charge and these cells don't, and the errors follow the defect's charge, by about 1 eV for each unit.", "definitions": "A level is the Fermi level at which two relaxed charges are equal in energy, whatever barrier lies between them. A vertical level keeps the atoms of its first charge, and has no attraction between electron and hole. Each method's edges are its own highest filled and lowest empty levels of the same cell with nothing added. They can be tail states, and they and the film's own traps can lie on the miscoordinated atoms that a fast quench leaves. U is the level at which a charge gains an electron less that at which it loses one. It is given only at sites where every carrier is on or beside the defect, and the spin on the Ag changes in both steps with no bond between anions made or broken, so its mean needn't be the difference of the mean levels. A carrier counts as spread if under about half of it lies in a sphere of 15 atoms' volume. So small a cell can't hold a shallow, hydrogen-like state. A state with no unpaired electron is spin-restricted. Each method has its own state of each charge, which is the lowest that it found before any correction, except that one with a spread carrier has to be 0.7 eV lower to count, and one with a carrier trapped elsewhere 0.5 eV. Charges that weren't tried can be lower, as the film itself can trap further carriers. A bond is any contact within 0.45 Å of the covalent radii's sum that no third atom bridges at over 80°. But two cations, or two anions, that have two N or O neighbours in common count as bonded only if they share a filled orbital near the gap. Formation energies have the Fermi level at the method's own valence edge, and exchange atoms with fcc Ag. They leave out what the glass itself gained, where undoing the defect shows a gain. If the Ag held all the change, its formal valence would be the charge. An atom's spin or share is that in its Voronoi cell. Where a state lists contacts between the film's cations, two that have an N or O neighbour in common appear only if they share a filled orbital near the gap. A real bond can be missing from that list.", "charges_tried": ["+3", "+2", "+1", "0", "−1"], "site": "3 of 6", "place_angstrom": [2.54, 6.75, 7.71], "the_host_cells_atoms_by_number_of_bonds_in_r2scan": {"O": {"2": 2, "3": 44, "4": 26}, "Zr": {"5": 1, "6": 14, "7": 17, "8": 4}}, "structure_before_relaxing_made_from_the_r2scan_host": {"lattice_angstrom": [[10.934, -0.122, 0.162], [-0.114, 11.28, 0.072], [0.161, 0.07, 10.862]], "positions_angstrom": {"O1": [3.13, 9.31, 3.2], "O2": [2.6, 5.38, 9.8], "O3": [5.47, 4.79, 5.38], "O4": [10.8, 6.61, 10.31], "O5": [4.55, 7.03, 3.26], "O6": [2.62, 10.76, 8.12], "O7": [4.6, 0.75, 9.43], "O8": [3.43, 4.46, 2.07], "O9": [6.38, 7.21, 7.99], "O10": [10.29, 1.44, 11.53], "O11": [7.09, 6.42, 3.68], "O12": [6.81, 1.28, 4.74], "O13": [9.45, -0.11, 6.65], "O14": [0.7, 9.49, 3.93], "O15": [7.52, 9.7, 7.96], "O16": [8.4, 7.69, 9.93], "O17": [2.09, 2.19, 8.44], "O18": [2.09, 0.56, 2.9], "O19": [9.95, 2.79, 7.47], "O20": [8.09, 10.7, 4.19], "O21": [4.83, 9.09, 8.9], "O22": [7.8, 10.85, 10.19], "O23": [1.36, 7.56, 6.01], "O24": [4.35, 2.72, 0.36], "O25": [3.5, 4.63, 7.32], "O26": [9.49, 7.07, 3.08], "O27": [10.01, 9.75, 10.71], "O28": [7.24, 2.45, 10.12], "O29": [2.85, 8.97, 0.73], "O30": [9.56, 6.37, 6.43], "O31": [8.59, 5.69, 1.14], "O32": [11.3, 3.45, 9.98], "O33": [6.01, 9.33, 2.89], "O34": [0.92, 5.54, 1.14], "O35": [10.4, 11.09, 2.65], "O36": [4.42, 11.37, 4.52], "O37": [10.81, 5.21, 4.39], "O38": [1.76, 3.09, 3.58], "O39": [4.76, 0.81, 1.92], "O40": [8.69, 3.93, 5.16], "O41": [4.44, 7.04, 6.27], "O42": [0.84, 10.7, 6.16], "O43": [-0.87, 3.77, 2.12], "O44": [10.79, 1.36, 4.8], "O45": [3.03, 5.32, 4.55], "O46": [4.48, 3.01, 3.83], "O47": [6.97, 3.86, 3.37], "O48": [7.43, 1.69, 7.17], "O49": [7.08, 4.29, 7.31], "O50": [3.61, 6.7, 0.73], "O51": [1.58, 7.08, 3.39], "O52": [0.49, 8.33, 1.2], "O53": [8.52, -2.15, 1.88], "O54": [2.6, 1.38, 5.91], "O55": [9.32, 8.7, 5.12], "O56": [7.27, 0.68, 1.59], "O57": [3.28, 9.25, 5.98], "O58": [-0.09, 0.63, 8.6], "O59": [2.0, -0.06, 10.96], "O60": [5.85, 5.12, 1.22], "O61": [8.75, 4.98, 9.45], "O62": [4.89, 2.57, 6.55], "O63": [2.16, 8.43, 9.18], "O64": [5.61, 5.13, 9.49], "O65": [1.75, 2.48, 11.95], "O66": [5.15, 10.12, 0.27], "O67": [11.18, 5.35, 8.0], "O68": [6.61, 9.12, 5.47], "O69": [5.36, 10.92, 7.0], "O70": [6.27, 7.72, 11.27], "O71": [10.48, 8.63, 8.12], "O72": [1.26, 3.57, 6.27], "Zr73": [6.75, 3.14, 5.47], "Zr74": [9.7, 6.71, 8.46], "Zr75": [10.09, 10.6, 4.74], "Zr76": [8.11, 3.04, 8.47], "Zr77": [9.52, 7.8, 0.93], "Zr78": [0.22, 1.96, 2.57], "Zr79": [1.01, 1.56, 10.16], "Zr80": [1.61, 5.07, 3.0], "Zr81": [6.15, 0.06, 3.25], "Zr82": [8.96, -0.27, 1.03], "Zr83": [0.53, 1.47, 6.7], "Zr84": [10.26, 4.59, 0.39], "Zr85": [1.49, 9.95, 1.99], "Zr86": [1.77, 4.26, 8.33], "Zr87": [3.31, 3.48, 5.48], "Zr88": [4.24, 4.82, 10.97], "Zr89": [5.41, 5.53, 7.36], "Zr90": [6.99, 5.89, -0.26], "Zr91": [7.69, 8.39, 3.82], "Zr92": [8.64, 5.02, 3.35], "Zr93": [4.13, 0.97, 7.46], "Zr94": [3.44, 10.21, 9.93], "Zr95": [5.26, 5.06, 3.3], "Zr96": [5.36, 8.72, 6.94], "Zr97": [4.59, 8.38, 1.72], "Zr98": [3.38, 2.28, 2.22], "Zr99": [1.96, 7.23, 10.82], "Zr100": [10.34, 4.45, 6.24], "Zr101": [7.32, 11.15, 6.26], "Zr102": [2.62, 10.86, 4.73], "Zr103": [10.79, 7.36, 4.73], "Zr104": [9.37, 10.25, 8.75], "Zr105": [3.12, 7.51, 4.69], "Zr106": [1.57, 9.12, 7.35], "Zr107": [6.62, 9.15, 9.83], "Zr108": [5.93, 1.19, 10.98], "Ag109": [2.54, 6.75, 7.71]}}, "gap_in_hse06_ev": 5.15, "gap_in_r2scan_ev": 3.99, "levels": [{"charges": "+3/+2", "above_valence_edge_in_hse06_ev": 1.74, "below_conduction_edge_in_hse06_ev": 3.4, "above_valence_edge_in_r2scan_ev": 0.6, "notes_on_hse06": ["Here a carrier lies mainly on the film's atoms beyond the defect's first neighbours at charge +3, in a trap that the film has anyway or that the defect made."]}, {"charges": "+2/+1", "above_valence_edge_in_hse06_ev": 0.86, "below_conduction_edge_in_hse06_ev": 4.29, "above_valence_edge_in_r2scan_ev": 0.29}, {"charges": "+1/0", "above_valence_edge_in_hse06_ev": 4.43, "below_conduction_edge_in_hse06_ev": 0.71, "above_valence_edge_in_r2scan_ev": 3.56}, {"charges": "0/−1", "above_valence_edge_in_hse06_ev": 3.97, "below_conduction_edge_in_hse06_ev": 1.18, "above_valence_edge_in_r2scan_ev": 3.08}, {"charges": "+3/+1", "above_valence_edge_in_hse06_ev": 1.3, "below_conduction_edge_in_hse06_ev": 3.84, "above_valence_edge_in_r2scan_ev": 0.44, "notes_on_hse06": ["Here a carrier lies mainly on the film's atoms beyond the defect's first neighbours at charge +3, in a trap that the film has anyway or that the defect made."]}, {"charges": "+1/−1", "above_valence_edge_in_hse06_ev": 4.2, "below_conduction_edge_in_hse06_ev": 0.95, "above_valence_edge_in_r2scan_ev": 3.32}], "vertical_levels": [{"from_charge": "+2", "to_charge": "+1", "above_valence_edge_in_hse06_ev": 2.13, "below_conduction_edge_in_hse06_ev": 3.02}, {"from_charge": "+1", "to_charge": "+2", "above_valence_edge_in_hse06_ev": -0.19, "below_conduction_edge_in_hse06_ev": 5.34, "notes_on_hse06": ["Here it lies within the valence band."]}, {"from_charge": "0", "to_charge": "+1", "above_valence_edge_in_hse06_ev": 3.25, "below_conduction_edge_in_hse06_ev": 1.89}, {"from_charge": "0", "to_charge": "−1", "above_valence_edge_in_hse06_ev": 4.93, "below_conduction_edge_in_hse06_ev": 0.22}, {"from_charge": "−1", "to_charge": "0", "above_valence_edge_in_hse06_ev": 2.88, "below_conduction_edge_in_hse06_ev": 2.27}], "u_by_charge_in_hse06_ev": {"+1": 3.57, "0": -0.47}, "states_in_hse06": [{"charge": "+3", "unpaired_electrons": 0, "carriers": "some trapped elsewhere in the film", "lowest_of_the_charges_tried_at_fermi_levels": "below 1.30 eV", "formation_energy_in_r2scan_ev": -1.16, "correction_included_in_hse06_ev": 1.38, "bonds_of_the_added_Ag": "O at 2.22, O at 2.32, O at 2.35, O at 2.46 Å", "new_bonds_between_anions": ["O1–O36 at 1.44 Å"], "trapped_pairs": [{"what": "two holes, in a new bond", "mainly_on": [{"atom": "O1", "from_the_added_atom_angstrom": 5.5, "bonds": "O at 1.44, Zr at 2.24, Zr at 2.46, Zr at 2.47, Zr at 2.61 Å"}, {"atom": "O36", "from_the_added_atom_angstrom": 5.6, "bonds": "O at 1.44, Zr at 2.07, Zr at 2.18 Å"}]}], "other_minima": [{"uncorrected_energy_over_this_in_hse06_ev": 0.83, "unpaired_electrons": 2}, {"uncorrected_energy_over_this_in_hse06_ev": 1.1, "unpaired_electrons": 0, "carriers": "on or beside the defect"}], "unpaired_electrons_tried_in_either_method": [0, 2], "starts": {"HSE06": 3, "r²SCAN": 20}, "largest_force_ev_per_angstrom": 0.049, "relaxed_positions_of_atoms_that_moved_over_0.15_angstrom": {"O1": [3.48, 9.53, 3.41], "O12": [6.41, 1.16, 4.73], "O14": [0.86, 9.67, 3.97], "O29": [2.85, 9.02, 0.94], "O33": [6.14, 9.24, 2.78], "O36": [4.29, 10.51, 4.08], "O48": [7.46, 1.73, 7.02], "O63": [2.08, 8.5, 9.33], "O69": [5.26, 10.94, 6.89], "Zr81": [6.25, -0.02, 3.12], "Zr85": [1.39, 10.11, 1.96], "Zr99": [1.9, 7.27, 11.01], "Zr102": [2.39, 10.89, 4.83], "Ag109": [3.29, 6.96, 8.3]}}, {"charge": "+2", "unpaired_electrons": 1, "carriers": "on or beside the defect", "formation_energy_in_r2scan_ev": -0.57, "correction_included_in_hse06_ev": 0.87, "bonds_of_the_added_Ag": "O at 2.12, O at 2.16, O at 2.16, O at 2.17 Å", "atoms_with_most_spin": [{"atom": "Ag109", "spin": 0.39}, {"atom": "O25", "spin": 0.24, "from_the_added_atom_angstrom": 2.1, "bonds": "Ag at 2.12, Zr at 2.16, Zr at 2.23, Zr at 2.30 Å"}, {"atom": "O2", "spin": 0.17, "from_the_added_atom_angstrom": 2.2, "bonds": "Zr at 2.11, Ag at 2.16, Zr at 2.20, Zr at 2.29 Å"}], "other_minima": [{"uncorrected_energy_over_this_in_hse06_ev": 0.2, "unpaired_electrons": 1}, {"uncorrected_energy_over_this_in_hse06_ev": 2.49, "unpaired_electrons": 1, "carriers": "some trapped elsewhere in the film"}], "unpaired_electrons_tried_in_either_method": [1], "starts": {"HSE06": 3, "r²SCAN": 14}, "largest_force_ev_per_angstrom": 0.017, "relaxed_positions_of_atoms_that_moved_over_0.15_angstrom": {"O9": [6.46, 7.21, 7.79], "Zr86": [1.66, 4.1, 8.35], "Zr89": [5.59, 5.51, 7.35], "Ag109": [3.01, 6.63, 8.03]}}, {"charge": "+1", "unpaired_electrons": 0, "carriers": "on or beside the defect", "lowest_of_the_charges_tried_at_fermi_levels": "above 1.30 eV and below 4.20 eV", "formation_energy_in_r2scan_ev": -0.27, "correction_included_in_hse06_ev": 0.35, "bonds_of_the_added_Ag": "O at 2.23, O at 2.29, O at 2.33, O at 2.47, O at 2.55 Å", "unpaired_electrons_tried_in_either_method": [0, 2], "starts": {"HSE06": 1, "r²SCAN": 12}, "largest_force_ev_per_angstrom": 0.05, "relaxed_positions_of_atoms_that_moved_over_0.15_angstrom": {"Ag109": [2.9, 6.81, 7.88]}}, {"charge": "0", "unpaired_electrons": 1, "carriers": "on or beside the defect", "formation_energy_in_r2scan_ev": 3.29, "bonds_of_the_added_Ag": "O at 2.28, O at 2.35, Zr at 2.78, Zr at 3.02 Å", "atoms_with_most_spin": [{"atom": "Ag109", "spin": 0.31}, {"atom": "Zr89", "spin": 0.1, "from_the_added_atom_angstrom": 2.8, "bonds": "O at 2.03, O at 2.08, O at 2.10, O at 2.13, O at 2.16, O at 2.24, Ag at 2.78 Å"}], "unpaired_electrons_tried_in_either_method": [1], "starts": {"HSE06": 1, "r²SCAN": 14}, "largest_force_ev_per_angstrom": 0.03, "relaxed_positions_of_atoms_that_moved_over_0.15_angstrom": {"O41": [4.64, 7.05, 5.98], "O63": [1.99, 8.57, 9.34], "Zr99": [1.88, 7.27, 10.96], "Ag109": [3.37, 7.01, 8.43]}}, {"charge": "−1", "unpaired_electrons": 0, "carriers": "on or beside the defect", "lowest_of_the_charges_tried_at_fermi_levels": "above 4.20 eV", "formation_energy_in_r2scan_ev": 6.37, "correction_included_in_hse06_ev": -0.2, "bonds_of_the_added_Ag": "O at 2.39, O at 2.50, Zr at 2.73, Zr at 2.89 Å", "unpaired_electrons_tried_in_either_method": [0], "starts": {"HSE06": 1, "r²SCAN": 11}, "largest_force_ev_per_angstrom": 0.013, "relaxed_positions_of_atoms_that_moved_over_0.15_angstrom": {"O2": [2.54, 5.03, 9.96], "O41": [4.52, 7.02, 6.1], "O50": [3.63, 6.73, 0.54], "O63": [1.8, 9.0, 9.5], "Zr99": [1.98, 7.27, 10.66], "Zr106": [1.58, 9.16, 7.49], "Ag109": [2.87, 6.8, 7.96]}}]}